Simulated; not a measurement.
{"formula": "Tl2NiAsF6", "space_group": "P-1", "property": "Bader charges", "method": {"name": "r²SCAN+U (U = 2.4 eV on Ni), with Bader's analysis of the density", "program": "our DFT code", "known_error": "In our tests on over 100 crystals, our DFT code's and VASP's mean charges of an element differed by 0.01 e in the median, and by about 0.3 e at most, in perchlorates, where our DFT code's match a calculation with all the electrons."}, "notes": ["A Bader charge is not an oxidation state: in a salt it's usually smaller, and in an alloy it also counts how the atoms share the space.", "Our own script averages the atoms' charges, and gives any maximum of the density on a bond between two like atoms of a non-metal or metalloid to those atoms.", "The values leave out spin–orbit coupling.", "The remaining notes are on the crystal's structure and ground state.", "In our tests on five chlorides and bromides, the gap in r²SCAN with a U was up to 1.5 eV too narrow. We have tested no fluoride, whose gap may be several eV too narrow.", "r²SCAN+U can choose the wrong magnetic order, or give one to a crystal that really has none."], "values": {"mean_charges_e": {"Tl": 0.85, "Ni": 1.5, "As": 1.4, "F": -0.77}, "mean_basin_volumes_Å3": {"Tl": 27.0, "Ni": 8.8, "As": 18.3, "F": 13.8}}, "structure": {"cell": {"a": 5.177, "b": 5.636, "c": 6.231, "alpha": 69.73, "beta": 75.41, "gamma": 91.15}, "sites": [["Tl", "2i", 0.2389, 0.7377, 0.5215], ["Ni", "1a", 0, 0, 0], ["As", "1e", 0.5, 0.5, 0], ["F", "2i", 0.1697, 0.6707, 0.0892], ["F", "2i", 0.23, 0.1196, 0.6688], ["F", "2i", 0.2636, 0.1639, 0.1182]], "relaxed_in": "r²SCAN+U (U = 2.4 eV on Ni)", "starting_structure": "a calculated one from the Alexandria database"}, "ground_state": {"method": "r²SCAN+U", "program": "our DFT code", "energy_above_hull_meV_per_atom": 171, "magnetic_order": "antiferromagnetic"}, "run_times": {"this_property": ["Our DFT code, r²SCAN+U single point with Bader charges (20 atoms, 140 k-points, spin-polarised): 52 s on 16 vCPUs (Intel Xeon)."]}}